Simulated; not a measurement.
{"formula": "RbSO2Br", "space_group": "Pmmn", "property": "electric field gradients and quadrupole couplings", "method": {"name": "r²SCAN+rVV10", "program": "dft", "known_error": "In our tests on 74 crystals, 83 quadrupole couplings of various elements lay typically 10% from the measured ones, and within 25% four times in five, though small ones can be far off."}, "notes": ["The gradients are for atoms at rest. Vzz is the tensor's principal value of largest size. A coupling is the size of eQVzz/h, for the isotope's tabulated quadrupole moment Q (Stone, IAEA, INDC(NDS)-0833, 2021).", "The remaining notes are on the crystal's structure and ground state.", "The gap in r²SCAN+rVV10 is typically 20 to 30% too narrow, by our tests."], "structure": {"origin_choice": 2, "cell": {"a": 5.269, "b": 6.005, "c": 7.414}, "sites": [["Rb", "2a", 0.25, 0.25, 0.215], ["S", "2a", 0.25, 0.25, 0.7314], ["Br", "2b", 0.25, 0.75, 0.4181], ["O", "4e", 0.25, 0.0475, 0.8418]], "relaxed_in": "r²SCAN+rVV10", "starting_structure": "a calculated one, made by putting other elements into a structure from the Materials Project or the Crystallography Open Database and relaxing it with the learned potential PET-OMat"}, "values": {"sites": {"Rb": {"Vzz_1e21_V_per_m2": 1.64, "asymmetry": 0.55, "isotope": "87Rb", "quadrupole_coupling_size_MHz": 5.3, "highest_NQR_line_MHz": 2.78}, "S": {"Vzz_1e21_V_per_m2": -17.3, "asymmetry": 0.53, "isotope": "33S", "quadrupole_coupling_size_MHz": 29.1, "highest_NQR_line_MHz": 15.2}, "Br": {"Vzz_1e21_V_per_m2": 18.4, "asymmetry": 0.43, "Vzz_axis": "along a", "isotope": "79Br", "quadrupole_coupling_size_MHz": 138, "highest_NQR_line_MHz": 71.0}, "O": {"Vzz_1e21_V_per_m2": -9.45, "asymmetry": 0.64, "isotope": "17O", "quadrupole_coupling_size_MHz": 5.85, "highest_NQR_line_MHz": 1.64}}}, "ground_state": {"method": "r²SCAN+rVV10", "program": "dft", "energy_above_hull_meV_per_atom": 33, "magnetic_order": "none"}, "notes_on_the_results": {"notes": ["By Löwdin's projections, Br's p orbital along the axis of Vzz holds 1.71 electrons, and the two across it 1.92 each on average. These counts move charge from anions to cations, so they compare only between sites with like neighbours, and to about 0.03 electron. In our tests such counts followed large changes of a gradient, but not always those of about 10%.", "The remaining notes are on the crystal's structure and ground state.", "The crystal's relaxation began in space group P2_1/m with 10 atoms in the primitive cell, and ended within 0.03 Å of the higher symmetry of space group Pmmn."]}, "run_times": {"this_property": ["r²SCAN+rVV10 single point with electric field gradients (10 atoms, 144 k-points): 32 s on 4 vCPUs (Intel Xeon).", "r²SCAN+rVV10 single point (10 atoms, 144 k-points): 44 s on 4 vCPUs (Intel Xeon).", "Together these used 5.1 vCPU-minutes."]}}